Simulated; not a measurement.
{"formula": "V2RuIr", "space_group": "P2_1/m", "property": "Mössbauer parameters", "of": {"nucleus": "193Ir"}, "method": {"name": "r²SCAN", "program": "dft", "known_error": "These runs use the DFT code's usual PAW data, as the ground state did."}, "notes": ["The hyperfine field rests on the calculated magnetic order, leaves out its orbital and dipolar parts, which can be as large, and isn't given as a value. It has hardly been tested at this nucleus, and may be several times off.", "Spin–orbit coupling is left out, which can move the gradients at and beside Ir. In our tests it moved some heavy elements' by next to nothing, and Bi's in Bi₂Se₃ by over half.", "The gradients are those of the magnetic state, whose order, uneven filling of the orbitals or slight distortion can give a site a gradient or an asymmetry that the structure's symmetry forbids.", "The remaining notes are on the crystal's structure and ground state.", "r²SCAN can give a metal moments that are too large, or that the real one lacks, and can choose the wrong order."], "caution": "The crystal's structure or ground state is in some doubt; see the notes after the results.", "structure": {"cell": {"a": 5.171, "b": 4.105, "c": 5.18, "beta": 98.83}, "sites": [["V", "2e", 0.0929, 0.25, 0.4034], ["V", "2e", 0.6484, 0.25, 0.8288], ["Ru", "2e", 0.6005, 0.25, 0.3459], ["Ir", "2e", 0.1575, 0.25, 0.9088]], "relaxed_in": "r²SCAN", "starting_structure": "a calculated one from the Alexandria database"}, "values": {"sites": {"Ir": {"isomer_shift_mm_per_s": 1.39, "quadrupole_splitting_mm_per_s": -1.03, "Vzz_1e21_V_per_m2": -6.65, "asymmetry": 0.05, "Vzz_axis": "at 55° to its shortest bond (to V)", "contact_hyperfine_field_T": null}}}, "ground_state": {"method": "r²SCAN", "program": "dft", "energy_above_hull_meV_per_atom": 19, "magnetic_order": "ferromagnetic", "kind_of_order_is_decided_in_this_method": false}, "notes_on_the_results": {"notes": ["The parameters are for atoms at rest. Velocities are for the γ ray of 73 keV. The splitting has the sign of eQVzz, for the ground level's tabulated quadrupole moment Q of +751 mb (Stone, IAEA, INDC(NDS)-0833, 2021).", "At Ir the calculation gives a contact hyperfine field of −11.3 T, counted as positive along the crystal's net spin moment.", "By Löwdin's projections in the DFT code, Ir's d orbitals hold 7.94 electrons, and dxy + dx²−y² − (dxz + dyz)/2 − dz² is −0.05, with z along the axis of Vzz. These counts move charge from anions to cations, so they compare only between sites with like neighbours, and to about 0.03 electron. A positive imbalance makes Vzz more positive, but uneven p orbitals, which aren't counted, often outweigh it.", "The isomer shift is against Ir metal, from the density at the nucleus by a straight line that is fitted to the measured shifts of 7 sites. So few sites make the known error itself unsure, and five of them are complex ions, which we calculated in salts of our own choice.", "The remaining notes are on the crystal's structure and ground state.", "The magnetic order is undecided, since the lowest states are too close to rank with confidence."]}, "run_times": {"this_property": ["r²SCAN single point with electric field gradients (8 atoms, 3,696 k-points, spin-polarised): 4.2 min on 16 vCPUs (Intel Xeon).", "r²SCAN single point with electric field gradients on a coarser k-mesh as a check (8 atoms, 1,680 k-points, spin-polarised): 70 s on 16 vCPUs (Intel Xeon).", "r²SCAN single point (8 atoms, 768 k-points, spin-polarised): 58 s on 16 vCPUs (AMD EPYC).", "Together these used 1.7 vCPU-hours."]}}